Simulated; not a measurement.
{"formula": "Zr2NbIr", "space_group": "P4/mmm", "property": "Bader charges", "method": {"name": "r²SCAN, with Bader's analysis of the density", "program": "our DFT code", "known_error": "In our tests on over 100 crystals, our DFT code's and VASP's mean charges of an element differed by 0.01 e in the median, and by about 0.3 e at most, in perchlorates, where our DFT code's match a calculation with all the electrons."}, "notes": ["A Bader charge is not an oxidation state: in a salt it's usually smaller, and in an alloy it also counts how the atoms share the space.", "Our own script averages the atoms' charges, and gives any maximum of the density on a bond between two like atoms of a non-metal or metalloid to those atoms.", "Electrons between the atoms, as in an electride, count as an atom's unless the density has a maximum there.", "The values leave out spin–orbit coupling."], "values": {"mean_charges_e": {"Zr": 1.21, "Nb": -0.3, "Ir": -2.12}, "mean_basin_volumes_Å3": {"Zr": 14.5, "Nb": 19.7, "Ir": 25.7}}, "structure": {"cell": {"a": 4.731, "c": 3.323}, "sites": [["Zr", "2e", 0, 0.5, 0.5], ["Nb", "1a", 0, 0, 0], ["Ir", "1c", 0.5, 0.5, 0]], "relaxed_in": "r²SCAN", "starting_structure": "a calculated one from the Alexandria database"}, "ground_state": {"method": "r²SCAN", "program": "our DFT code", "energy_above_hull_meV_per_atom": 125, "magnetic_order": "none"}, "run_times": {"this_property": ["Our DFT code, r²SCAN single point with Bader charges (4 atoms, 2,744 k-points): 18 s on 4 vCPUs (AMD EPYC)."]}}